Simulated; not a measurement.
{"formula": "Mg3Ag12Zn", "space_group": "P4/mmm", "property": "optical response and colour of a metal", "method": {"name": "r²SCAN", "program": "dft", "known_error": "In our tests on 21 metals, its reflectance near 633 nm missed the measured one by 4 percentage points in the median, but by 19 to 28 in copper, TiN and AuAl₂, and in an earlier test by 38 in VN."}, "notes": ["The spectrum is that of independent particles, without local fields or spin–orbit coupling. The free electrons' damping isn't calculated, but taken as 0.1 eV. The transitions between bands are smeared by 0.1 eV, and their lifetimes, which would smooth peaks and dips, are left out.", "A reflectance is a flat surface's at normal incidence, and the colour is that of its mirror reflection in daylight. They and ε are means over polarisations. The film is free-standing and has that mean ε, and the sunlight is AM1.5G. The sphere is far smaller than the wavelength, and a value for a range is a mean over photon energy. The dip is the lowest clear local minimum from 390 to 750 nm, and its place is only rough.", "r²SCAN puts the filled d bands of Ag too high, so any transitions from them begin too low, in a true metal by some tenths of an eV.", "The lowest plasmon is taken as the first energy at which ε₁ rises through zero with an ε₂ under 2, or under 5 if that zero is sharp. The strongest peak of energy loss can lie far higher."], "structure": {"cell": {"a": 4.103, "c": 16.367}, "sites": [["Mg", "1a", 0, 0, 0], ["Mg", "2g", 0, 0, 0.2528], ["Ag", "1c", 0.5, 0.5, 0], ["Ag", "1d", 0.5, 0.5, 0.5], ["Ag", "2h", 0.5, 0.5, 0.2532], ["Ag", "4i", 0, 0.5, 0.1264], ["Ag", "4i", 0, 0.5, 0.3794], ["Zn", "1b", 0, 0, 0.5]], "relaxed_in": "r²SCAN", "starting_structure": "a calculated one from the Alexandria database"}, "values": {"unscreened_plasma_energy_of_free_electrons_eV": 8.19, "least_unscreened_plasma_energy_over_polarisations_eV": 7.95, "polarisation_of_plasmon_and_onset": "none, as they are those of the mean ε", "lowest_plasmon_eV": 7.29, "interband_onset_eV": null, "reflectance_percent": {"450 nm": 52, "550 nm": 91, "633 nm": 95, "650 nm": 96}, "permittivity_at_633_nm": {"ε1": -16, "ε2": 1.7}, "dip_in_reflectance": {"wavelength_nm": 450, "reflectance_percent": 52}, "interband_ε2": {"0.5 eV": 27, "0.75 eV": 7.7, "1 eV": 3.4, "1.25 eV": 2.0, "1.5 eV": 1.3, "2 eV": 0.76, "3 eV": 6.5, "5 eV": 3.3}, "plasmonic_quality_−ε1/ε2_at_633_nm": 9.7, "colour_CIELAB": {"L*": 95, "a*": -1, "b*": 27, "C*": 27}, "sunlight_absorbed_by_an_opaque_piece_percent": 12, "daylight_through_a_10_nm_film_percent": 61, "width_of_hyperbolic_range_eV": 0.0, "absorption_of_a_small_sphere_in_water_um2_per_um3": {"400 to 700 nm": 30, "700 to 1350 nm": 0.49}, "mean_interband_ε2_from_800_to_2500_nm": 5.9}, "ground_state": {"method": "r²SCAN", "program": "dft", "energy_above_hull_meV_per_atom": 8, "magnetic_order": "none"}, "notes_on_the_results": {"notes": ["The free electrons' plasma energy is 8.19 eV (8.3 across c and 7.9 along c). With the transitions between bands, the lowest plasmon lies at 7.29 eV, where the mean ε₁ rises through zero and ε₂, with the free electrons' part, is 1.9. By axis, the lowest plasmons are: 7.29 eV across c and 7.31 eV along c.", "Up to 8 eV, the mean ε₂ of the transitions between bands has a local peak of 7.4 at 2.9 eV. It is already over 1 at 0.3 eV, the lowest energy that is looked at, so no onset is given. But it falls under 1 higher up. Counting only energies below 5 eV, it stays there longest from 1.69 eV, and that stretch ends at 2.29 eV. A clear window, in which it stays under 1 just above the plasmon, is looked for only where the plasmon lies under 5 eV.", "Between 0.5 and 5 eV, a small sphere of it in water absorbs with its most prominent peak at 2.45 eV, where its cross-section for each volume is 67 μm² per μm³ and ε is −4.8 + 3.2i for the polarisation that absorbs most. By 5 eV that cross-section has risen further, to 119. The sphere's plasmon needs ε₁ near −3.5 and a small ε₂."]}, "run_times": {"this_property": ["r²SCAN single point with independent-particle optics (16 atoms, 256 k-points, 128-point k-mesh for the optics, 223 bands, k·p interpolation between the k-points): 5.5 min on 4 vCPUs (Intel Xeon)."]}}